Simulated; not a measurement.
{"formula": "WMoS4", "space_group": "Cmm2", "property": "point defect", "of": {"defect": "W on Mo's site"}, "method": {"name": "DD-RSH-CAM supercell at one k-point, with the atoms held where r²SCAN+rVV10 left them after a search in PBEsol, and corrected for its size", "program": "VASP 6.6.1, with our DFT code for the band gap and the permittivities, and pydefect 0.10.1 for the correction", "known_error": "This sort of defect wasn't checked systematically, but donors' levels deeper than 0.1 eV were 0.4 eV from measured ones on average, and anion vacancies' 0.2 eV."}, "notes": ["Charges from +2 to −2 were calculated, in a supercell of 48 atoms whose images lie 9.6 Å apart. There, at one mean-value k-point, away from Γ, VASP relaxed twelve defect structures with PBEsol, and then, with r²SCAN+rVV10, the best at each charge that the defect held. A relaxation stops, often at its first step in the second functional, once it is predicted to gain under 4 meV more in the first or 8 meV in the second, and that gain is counted. One that runs out of steps may have up to 50 meV left. The size correction (after Kumagai and Oba) uses a static permittivity of 5.3 to 14.0 by axis.", "Where W has a partly filled d or f shell, its levels are less sure, since its structures and spins are r²SCAN's, and a hybrid too can misplace such a shell.", "An electron that might trap itself beside it wasn't sought. Only the nearest neighbours are listed, so longer bonds may be left out."], "caution": "The crystal's structure or ground state is in some doubt; see the notes after the results.", "values": {"host_band_gap_eV": 1.57, "stable_charges": [0], "transition_levels": []}, "structure": {"cell": {"a": 3.179, "b": 12.644, "c": 5.488}, "sites": [["W", "2a", 0, 0, 0], ["Mo", "2b", 0, 0.5, 0.4978], ["S", "4e", 0, 0.1233, 0.3318], ["S", "4e", 0, 0.3769, 0.833]], "relaxed_in": "r²SCAN+rVV10", "starting_structure": "a calculated one from the Open Quantum Materials Database"}, "ground_state": {"method": "r²SCAN+rVV10", "program": "our DFT code", "energy_above_hull_meV_per_atom": 3, "magnetic_order": "none"}, "notes_on_the_results": {"notes": ["VASP then ran DD-RSH-CAM on one of the defect's structures and on the perfect cell, with the atoms held. Those are the states that were stable in r²SCAN or might become so, and the hybrid hasn't tested any other charge. The valence-band top is the perfect cell's highest level, moved by r²SCAN's step from its k-point to the true top, and the gap of 1.6 eV is DD-RSH-CAM's by our DFT code. These values leave out spin–orbit coupling, which narrows the ground state's gap by 0.05 eV. DD-RSH-CAM's share of exact exchange falls from 100% at short range to 9% at long range, which is the inverse of the crystal's electronic permittivity, and is half way between at 0.3 Å. Where a band edge is made of d levels whose shell isn't full, DD-RSH-CAM's gap can be far too wide: by 1 to 3 eV in the monoxides from MnO to NiO (Liu et al., 2020, J. Phys.: Condens. Matter 32, 015502). In our tests it is 0.7 eV too wide in TiO₂, whose shell is empty, and in LiCoO₂, whose cobalt has no moment, it is 6.5 eV where HSE06 gives 4.2.", "The defect is neutral at every Fermi level, with no level found in the gap. No positive state was found to be stable in the gap. No negative state was found to be stable in the gap.", "Counting from the valence-band top, the study from r²SCAN+rVV10's energies, in HSE06's gap of 1.5 eV, has no level in the gap.", "At a charge of 0, it has 6 S at 2.41 Å, where Mo had 6 S at 2.41 Å.", "The remaining notes are on the crystal's structure and ground state.", "At its size, the gap in r²SCAN+rVV10 is typically 20 to 40% too narrow, by our tests, and can be under half the real one."]}, "run_times": {"this_property": ["Our DFT code, r²SCAN DFPT permittivity and Born charges with their ground state (6 atoms, 160 k-points, further k-points of its own for the field's response): 11 s on 16 vCPUs (AMD EPYC).", "Our DFT code, RPA@r²SCAN dielectric matrix at one q-point with its ground state (6 atoms, 6 k-points, 990 empty bands, 150 eV screening cutoff): 27 s on 16 vCPUs (AMD EPYC).", "Our DFT code, DD-RSH-CAM single point (6 atoms, 162 k-points): 44 s on 16 vCPUs (AMD EPYC).", "Our DFT code, DD-RSH-CAM's screened stand-in single point with band energies (6 atoms, 162 k-points, bands at 3 k-points): 84 s on 16 vCPUs (AMD EPYC).", "Our DFT code, r²SCAN single point, 2 runs (6 atoms): 5 s (120 k-points) and 9 s (360 k-points) on 4 vCPUs (AMD EPYC).", "Our DFT code, r²SCAN single point with band energies, 4 runs (6 atoms): from 6 s (120 k-points, bands at 35 k-points) to 8 s (162 k-points, bands at 4 k-points) on 4 vCPUs (AMD EPYC), summing to 30 s.", "Our DFT code, HSE06 single point with band energies (6 atoms, 162 k-points, bands at 3 k-points): 60 s on 16 vCPUs (AMD EPYC).", "Our DFT code, r²SCAN DFPT Γ-point phonons, permittivity and Born charges with their ground state (6 atoms, 160 k-points, further k-points of its own for the field's response): 25 s on 16 vCPUs (AMD EPYC).", "pydefect, finite-size charge corrections, 11 runs: 2 to 3 s each on 4 vCPUs (AMD EPYC), summing to 28 s.", "Its runs, timed or not, include those on the perfect crystal, and the semilocal search for the defect's structures."]}}